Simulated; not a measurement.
{"formula": "YS", "space_group": "Fm-3m", "property": "sound speeds, the Debye temperature, and rough estimates of the thermal conductivity", "method": {"name": "Christoffel's equation for sound, starting from the crystal as relaxed in r²SCAN+rVV10", "program": "dft", "run_in": "r²SCAN+rVV10", "by_quantity": ["Debye temperature, longitudinal speed of sound, transverse speed of sound: r²SCAN+rVV10, from the elastic constants"], "in_general": "The elastic constants, from strained cells in the ground state's own method, give the speeds and the Debye temperature. Cahill's model gives the conductivity of a glass, and Slack's formula a rough one for the crystal, with no scattering calculated and the anharmonicity guessed from Poisson's ratio. In our test on 51 measured crystals, with r²SCAN's elastic constants, Slack's was typically off by a factor of 2.6, either way. The ground state's own program gives the stresses. Our own scripts fit the elastic constants to them, and apply the published formulas."}, "values": {"longitudinal_sound_speed_of_a_polycrystal_in_km/s": 5.94, "shear_sound_speed_of_a_polycrystal_in_km/s": 3.21, "Debye_mean_of_the_sound_speeds_in_km/s": 3.38, "highest_sound_speed_in_any_direction_in_km/s": 7.26, "lowest_sound_speed_in_any_direction_in_km/s": 2.35, "acoustic_impedance_of_a_polycrystal_in_MRayl": 28.5, "Debye_temperature_from_the_elastic_constants_in_K": 366, "least_lattice_thermal_conductivity_at_300_K_by_Cahill's_model_in_W/(m_K)": 0.81, "lattice_thermal_conductivity_at_300_K_by_Slack's_formula_in_W/(m_K)": null}, "structure": {"cell": {"a": 5.508}, "sites": [["Y", "4a", 0, 0, 0], ["S", "4b", 0.5, 0.5, 0.5]], "relaxed_in": "r²SCAN+rVV10", "starting_structure": "a measured one from the Crystallography Open Database"}, "notes_on_the_results": {"notes": ["Sound, from the elastic constants by the DFT code's r²SCAN+rVV10: in a polycrystal 5.94 km/s lengthwise and 3.21 in shear, from a bulk modulus of 103 GPa, a shear modulus of 49.6 GPa and a density of 4.81 g/cm³. Its acoustic impedance is 28.5 MRayl.", "The three waves' speeds in km/s are 7.26, 2.35 and 2.35 along a. Over all directions they range from 2.35 to 7.26.", "Debye temperature: 366 K, from a mean speed of 3.38 km/s, which is over the single crystal's directions and weights the slowest waves most.", "Cahill's model gives 0.81 W/(m K) at 300 K for the conductivity that its lattice would have as a glass, which is roughly the least that it could have.", "In r²SCAN+rVV10 it is a metal, whose electrons carry and scatter heat, so Slack's estimate is left out."]}, "run_times": {"this_calculation": ["r²SCAN+rVV10 relaxation in a fixed cell for the elastic constants, 2 runs (2 atoms, 21×21×21 k-mesh, 1 step): 5 to 21 s each on 16 vCPUs (AMD EPYC)."]}}